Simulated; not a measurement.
{"formula": "BaMnF4", "space_group": "I4_1/amd", "property": "Bader charges", "method": {"name": "r²SCAN+U (U = 1.7 eV on Mn), with Bader's analysis of the density", "program": "our DFT code", "known_error": "In our tests on over 100 crystals, our DFT code's and VASP's mean charges of an element differed by 0.01 e in the median, and by about 0.3 e at most, in perchlorates, where our DFT code's match a calculation with all the electrons."}, "notes": ["A Bader charge is not an oxidation state: in a salt it's usually smaller, and in an alloy it also counts how the atoms share the space.", "Our own script averages the atoms' charges, and gives any maximum of the density on a bond between two like atoms of a non-metal or metalloid to those atoms.", "The remaining notes are on the crystal's structure and ground state.", "In our tests on five chlorides and bromides, the gap in r²SCAN with a U was up to 1.5 eV too narrow. We have tested no fluoride, whose gap may be several eV too narrow.", "r²SCAN+U can choose the wrong magnetic order, or give one to a crystal that really has none."], "caution": "The crystal's structure or ground state is in some doubt; see the notes after the results.", "values": {"mean_charges_e": {"Ba": 1.75, "Mn": 1.59, "F": -0.83}, "mean_basin_volumes_Å3": {"Ba": 24.3, "Mn": 15.0, "F": 18.9}}, "structure": {"origin_choice": 2, "cell": {"a": 8.02, "c": 7.469}, "sites": [["Ba", "4a", 0, 0.75, 0.125], ["Mn", "4b", 0, 0.25, 0.375], ["F", "16h", 0, 0.0729, 0.1877]], "relaxed_in": "r²SCAN+U (U = 1.7 eV on Mn)", "starting_structure": "a calculated one from the Alexandria database"}, "ground_state": {"method": "r²SCAN+U", "program": "our DFT code", "energy_above_hull_meV_per_atom": 103, "magnetic_order": "antiferromagnetic", "kind_of_order_is_decided_in_this_method": false}, "notes_on_the_results": {"notes": ["The basins leave out 4% of the cell, where the density is under 0.001 electrons per bohr³.", "The remaining notes are on the crystal's structure and ground state.", "The crystal lies 103 meV per atom above another structure of this formula, a measured one (COD 2104461) in space group Cmc2_1.", "The magnetic order is undecided, since the lowest states are too close to rank with confidence.", "The gap depends on the order: in r²SCAN+U and on the same k-points, another state, with a net moment of 5.0 μB per formula unit, has a gap that is 0.26 eV narrower."]}, "run_times": {"this_property": ["Our DFT code, r²SCAN+U single point with Bader charges (12 atoms, 192 k-points, spin-polarised): 35 s on 4 vCPUs (AMD EPYC)."]}}